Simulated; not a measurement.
{"film": "amorphous GeSe", "gas": "He", "method": "Plane-wave PAW DFT in VASP 6.6.1, at Γ, in fixed periodic cells with one neutral molecule or atom of the gas. The learned potential PET-MAD-S 1.6, with D3, proposed the sites and paths, and chose the optimiser's steps. Any structure here was then relaxed on r²SCAN+rVV10's own forces, with a cutoff of 400 eV and VASP's standard PAW datasets for most non-metals. Those settings also gave the vibrations, and leave multiple bonds such as N₂'s about 1% too long. Energies are single points at those structures, with more accurate datasets and a cutoff of 600 eV, in r²SCAN+rVV10, rev-vdW-DF2, PBE0-D3(BJ) and r²SCAN. The last lacks long-range dispersion, and any of them may prefer another site or path than the first's. Spin is assumed to be absent. Energies have no zero-point or thermal term, unless they say so.", "cells": "The film is modelled by 6 periodic cells, with no surface, which were chosen from 10 for a low energy and a wide gap. First a learned NEP potential quenched them from the melt at a median of about 0.5 K/ps under 0.3 GPa, and the learned PET-MAD-S 1.6 annealed those. r²SCAN, in an earlier build of our DFT code, then aged each by keeping whichever of over 100 local disturbances lowered it, and r²SCAN+rVV10 relaxed it to zero stress. This case tried 5 of them, with their atoms relaxed again in VASP.", "check_against_measurements": "This case has no verdict of its own. r²SCAN+rVV10's medians, with zero-point energy, were compared with measurements by marks that were set beforehand. Plain, melt-quenched amorphous SiO₂ passes, against silica glass. For He, Ne, H₂, O₂, Ar and N₂ the barriers to diffusion are off by 0.11 eV (14%) on average, and the permeabilities, at 200 to 1,000 °C, by a factor of 5. With Kr too, the permeabilities' activation energies are off by 0.16 eV (19%). Ar's barriers are too high, and O₂'s and N₂'s too low. SiO₂ of ordinary density that was built by bond switching is too open: its permeabilities are about 30 times too high, and their activation energies just miss their mark of 25%. A looser set of four barriers to diffusion, whose real films may differ from these cells, is off by 44%, and misses its mark of 35%. He's in amorphous ZrSiO₄ is within 1%, and water's is too low by under 10% in SiO₂ and by about a quarter in porous SiCOH, but H₂'s in hydrogenated carbon is six times too high. Against membranes that probably have pores or defects, with no mark, the activation energies of He and H₂ in SiC:H are six to eight times too high, and in the most methylated SiCOH, He's is about 20% too high and CO₂'s a third of the measured one. So a deposited film may pass a gas far more easily than these cells do.", "known_errors": "These are of the barrier to permeation in r²SCAN+rVV10, with percentages of the values' mean size. A case's cells scatter by 0.42 eV (37%) on average, as a standard deviation, so a median of five is itself rough. In cells of 22 films, nearly all of light elements, eight k-points or single points in a second code (our DFT code) each moved it by under 0.01 eV (under 1%) on average. Relaxing at the final settings moved it by 0.02 eV (1%), mostly through one cell that fell by a fifth. In the learned potential, eight copies of the cell with one molecule lowered it by 0.04 eV (3%) on average, and by up to 0.12 eV, in the 20 that converged. A harder search from another seed gave the same value, to 0.03 eV, in 24 of 28 cells, a lower one in two, a higher one in one, and no path in one. ", "film_alone": {"atoms_in_a_cell": {"Ge": 52, "Se": 52}, "density_g_per_cm3": 4.74, "median_gap_at_Γ_eV": {"r²SCAN+rVV10": 0.9, "rev-vdW-DF2": 0.73, "PBE0-D3(BJ)": 1.92, "r²SCAN": 0.91}}, "definitions": "A cell's path is the lowest that was found on which the gas can go on without end, in any one direction, through the periodic film. A window is a narrow place between two voids, and a top is a maximum of the energy along a path. The barrier to permeation is the highest top's energy minus the free gas's, and is negative where the whole path lies below that. The barrier to diffusion is that top's energy minus the cell's lowest site's, for a gas that has come to equilibrium among the sites. The gas has to stay whole, with no new covalent bond, though it may bind to a metal's ion, and H₂O, NH₃, HF and H₂ to any cation. Nothing here includes pinholes, cracks, grain boundaries, pores wider than a cell or transport after a reaction, any of which can carry far more in a real film. The potential searched the windows, dropping any hop in which the gas reacts, and it alone shows that a path joins up. DFT converged those of its tops that could be the highest, and their rivals, and then relaxed to both sides of the highest. A ring is a loop of the film's bonds at that top. The gas is followed in straight lines from the top to the minima on both sides, and may cross the smallest ring well before or after the top, which counts only if that ring is still whole. A larger ring is also named if one was found around the gas at the top. A top's lowest vibration is taken for the one along the path, and is left out. The gas's vibrations are harmonic, with the film held. One whose force constant is negative or under 0.05 eV/Å² is listed as soft, and is raised to that wherever it's used. The film's strain energy is that of its atoms as they stand, with the gas taken away, minus the relaxed film's. Two of the film's atoms count as bonded up to 0.33 Å beyond their covalent radii's sum, but not a metal to a metal, Si or Ge, nor two cations that only share an edge. A bond is listed as broken or made only if their distance also changes by more than 0.5 Å.", "cells_with_a_value": 5, "median_barrier_to_permeation_eV": {"r²SCAN+rVV10": 0.64, "rev-vdW-DF2": 0.68, "PBE0-D3(BJ)": 0.62, "r²SCAN": 0.69}, "methods_with_dispersion_agree_on_that": {"on_the_sign": true, "spread_eV": 0.06, "as_a_percent_of_r²SCAN+rVV10's": 9}, "median_barrier_to_diffusion_eV": {"r²SCAN+rVV10": 0.58, "rev-vdW-DF2": 0.62, "PBE0-D3(BJ)": 0.57, "r²SCAN": 0.58}, "r²SCAN+rVV10's_medians_with_the_gas's_zero-point_energy_eV": {"permeation": 0.7, "diffusion": 0.6}, "rough_permeability": {"about": "By transition-state theory at each cell's highest top alone: (kT/h) × (q_top/q_gas) × exp(−E/kT) × L²/(3V) ÷ RT. E is the barrier to permeation with no zero-point energy, L the path's repeat and V the cell's volume. q_top is the partition function of the gas's vibrations there, less the lowest, and q_gas the free ideal gas's in a unit volume, both from the bottoms of their wells. Every method takes r²SCAN+rVV10's vibrations. For a dilute gas, the flux through a film is this times the difference in pressure, divided by the thickness. It leaves out other paths and tops, tunnelling, the film's own motion and any change in the film on heating. It's therefore uncertain by a power of ten at best, and by many where the barrier is high, the film is cold or the cells differ.", "median_log10_of_mol_per_m_s_Pa": {"25 °C": {"r²SCAN+rVV10": -24.7, "rev-vdW-DF2": -25.2, "PBE0-D3(BJ)": -24.4, "r²SCAN": -25.4}, "200 °C": {"r²SCAN+rVV10": -20.5, "rev-vdW-DF2": -20.8, "PBE0-D3(BJ)": -20.3, "r²SCAN": -20.9}, "400 °C": {"r²SCAN+rVV10": -18.4, "rev-vdW-DF2": -18.6, "PBE0-D3(BJ)": -18.2, "r²SCAN": -18.7}}, "r²SCAN+rVV10's_in_each_cell": {"25 °C": [-18.5, -26.3, -23.5, -25.6, -24.7], "200 °C": [-16.5, -21.5, -19.7, -21.1, -20.5], "400 °C": [-15.4, -19.1, -17.8, -18.7, -18.4]}}, "by_cell": {"cell 1": {"search": "The potential tried 71 windows and relaxed 14 hops among 22 sites, in 4,857 force calls. The path repeats after 14.2 Å. DFT was run at 2 of its 4 tops, and at 0 of rival paths.", "highest_top": {"energy_above_the_free_gas_eV": {"r²SCAN+rVV10": 0.3, "rev-vdW-DF2": 0.32, "PBE0-D3(BJ)": 0.29, "r²SCAN": 0.34}, "r²SCAN+rVV10": {"it_is": "a converged saddle", "zero-point_energy_above_the_free_gas's_eV": 0.04, "gas's_wavenumbers_per_cm": [190, 380], "nearest_contacts_Å": "He···Se 2.78, He···Se 2.80, He···Ge 3.08, He···Ge 3.13, He···Se 3.14, He···Ge 3.25", "gas's_Bader_charge": -0.04, "from_its_centre_to_the_untouched_film's_nearest_atom_Å": 2.5, "film's_largest_move_Å": "Se 0.31", "film's_strain_energy_eV": 0.08, "film's_bonds_changed": "none", "film's_atoms_within_4_Å_of_that_centre": "Se 0.29 -2.23 -1.63; Se -1.59 1.84 1.40; Ge 2.74 1.23 0.69; Ge 1.47 0.49 2.71; Se 2.54 0.73 -1.70; Ge 1.46 -1.95 2.15; Ge 2.55 -1.59 -1.40; Se -3.05 -1.37 -0.61; Se -0.43 3.24 -1.90"}}, "barrier_to_diffusion_eV": {"r²SCAN+rVV10": 0.32, "rev-vdW-DF2": 0.36, "PBE0-D3(BJ)": 0.33, "r²SCAN": 0.33}, "the_step_across_that_top_in_r²SCAN+rVV10": {"gas's_move_Å": 9.6, "film's_largest_move_Å": 0.2, "smallest_ring_found_that_the_gas_passes_through": "Ge₁₀Se₅", "top_above_the_minima_on_its_two_sides,_at_the_relaxations'_settings_eV": [0.23, 0.33]}}, "cell 2": {"search": "The potential tried 79 windows and relaxed 54 hops among 45 sites, in 20,850 force calls. The path repeats after 14.1 Å. DFT was run at 2 of its 9 tops, and at 14 of rival paths.", "highest_top": {"energy_above_the_free_gas_eV": {"r²SCAN+rVV10": 0.74, "rev-vdW-DF2": 0.76, "PBE0-D3(BJ)": 0.72, "r²SCAN": 0.78}, "r²SCAN+rVV10": {"it_is": "a converged saddle", "zero-point_energy_above_the_free_gas's_eV": 0.05, "gas's_wavenumbers_per_cm": [300, 540], "nearest_contacts_Å": "He···Ge 2.53, He···Se 2.58, He···Se 2.74, He···Ge 2.78, He···Ge 2.84, He···Ge 3.11", "gas's_Bader_charge": -0.06, "from_its_centre_to_the_untouched_film's_nearest_atom_Å": 2.29, "film's_largest_move_Å": "Ge 0.26", "film's_strain_energy_eV": 0.15, "film's_bonds_changed": "none", "film's_atoms_within_4_Å_of_that_centre": "Ge 2.46 -0.07 -0.59; Se -2.56 0.19 0.30; Se 0.55 -0.05 2.69; Ge -1.85 0.32 -2.05; Ge -1.52 -1.14 2.12; Ge -0.07 2.04 -2.35; Se -0.59 -1.65 -2.72; Ge 0.96 3.09 1.25; Se -0.27 -3.65 0.14; Se 2.08 1.03 -2.99"}}, "barrier_to_diffusion_eV": {"r²SCAN+rVV10": 0.67, "rev-vdW-DF2": 0.67, "PBE0-D3(BJ)": 0.67, "r²SCAN": 0.66}, "the_step_across_that_top_in_r²SCAN+rVV10": {"gas's_move_Å": 4.2, "film's_largest_move_Å": 0.5, "smallest_ring_found_that_the_gas_passes_through": "Ge₇Se₄", "larger_ring_found_around_the_gas_at_the_top": "Ge₁₁Se₈", "top_above_the_minima_on_its_two_sides,_at_the_relaxations'_settings_eV": [0.33, 0.21]}}, "cell 3": {"search": "The potential tried 77 windows and relaxed 37 hops among 33 sites, in 15,696 force calls. The path repeats after 14.1 Å. DFT was run at 3 of its 5 tops, and at 3 of rival paths.", "highest_top": {"energy_above_the_free_gas_eV": {"r²SCAN+rVV10": 0.58, "rev-vdW-DF2": 0.66, "PBE0-D3(BJ)": 0.53, "r²SCAN": 0.61}, "r²SCAN+rVV10": {"it_is": "a converged saddle", "zero-point_energy_above_the_free_gas's_eV": 0.05, "gas's_wavenumbers_per_cm": [300, 470], "nearest_contacts_Å": "He···Se 2.60, He···Se 2.66, He···Se 2.74, He···Se 2.87, He···Ge 2.93, He···Se 3.58", "gas's_Bader_charge": -0.04, "from_its_centre_to_the_untouched_film's_nearest_atom_Å": 2.15, "film's_largest_move_Å": "Se 0.48", "film's_strain_energy_eV": 0.2, "film's_bonds_changed": "none", "film's_atoms_within_4_Å_of_that_centre": "Se -0.65 2.32 0.98; Se -1.21 -1.10 -2.10; Se 1.94 -1.89 -0.40; Se 0.95 -0.42 2.68; Ge -0.23 -2.81 -0.78; Se 0.73 2.66 -2.29; Se -1.48 -3.04 1.23; Se 2.50 2.66 0.77; Ge 1.07 2.07 2.93"}}, "barrier_to_diffusion_eV": {"r²SCAN+rVV10": 0.59, "rev-vdW-DF2": 0.68, "PBE0-D3(BJ)": 0.57, "r²SCAN": 0.59}, "the_step_across_that_top_in_r²SCAN+rVV10": {"gas's_move_Å": 4.9, "film's_largest_move_Å": 0.2, "smallest_ring_found_that_the_gas_passes_through": "Ge₁₁Se₈", "top_above_the_minima_on_its_two_sides,_at_the_relaxations'_settings_eV": [0.2, 0.39]}}, "cell 4": {"search": "The potential tried 92 windows and relaxed 50 hops among 49 sites, in 20,644 force calls. The path repeats after 13.7 Å. DFT was run at 4 of its 8 tops, and at 5 of rival paths.", "highest_top": {"energy_above_the_free_gas_eV": {"r²SCAN+rVV10": 0.7, "rev-vdW-DF2": 0.68, "PBE0-D3(BJ)": 0.74, "r²SCAN": 0.74}, "r²SCAN+rVV10": {"it_is": "a converged saddle", "zero-point_energy_above_the_free_gas's_eV": 0.05, "gas's_wavenumbers_per_cm": [320, 480], "nearest_contacts_Å": "He···Ge 2.47, He···Se 2.57, He···Se 2.69, He···Ge 2.81, He···Se 2.97, He···Se 3.00", "gas's_Bader_charge": -0.05, "from_its_centre_to_the_untouched_film's_nearest_atom_Å": 1.94, "film's_largest_move_Å": "Se 0.61", "film's_strain_energy_eV": 0.24, "film's_bonds_changed": "none", "film's_atoms_within_4_Å_of_that_centre": "Ge 1.26 -2.02 0.67; Se -2.23 0.73 -1.06; Se 0.65 2.52 0.69; Ge -0.44 2.27 -1.59; Se -0.06 -2.34 -1.84; Se -1.20 -2.16 1.69; Se 0.79 1.00 -3.23; Se 1.73 -1.11 3.13; Ge -3.11 -2.32 0.16"}}, "barrier_to_diffusion_eV": {"r²SCAN+rVV10": 0.51, "rev-vdW-DF2": 0.45, "PBE0-D3(BJ)": 0.58, "r²SCAN": 0.51}, "the_step_across_that_top_in_r²SCAN+rVV10": {"gas's_move_Å": 4.7, "film's_largest_move_Å": 0.6, "smallest_ring_found_that_the_gas_passes_through": "Ge₁₀Se₈", "top_above_the_minima_on_its_two_sides,_at_the_relaxations'_settings_eV": [0.4, 0.51]}}, "cell 5": {"search": "The potential tried 94 windows and relaxed 37 hops among 41 sites, in 18,955 force calls. The path repeats after 14.3 Å. DFT was run at 2 of its 7 tops, and at 6 of rival paths.", "highest_top": {"energy_above_the_free_gas_eV": {"r²SCAN+rVV10": 0.64, "rev-vdW-DF2": 0.69, "PBE0-D3(BJ)": 0.62, "r²SCAN": 0.69}, "r²SCAN+rVV10": {"it_is": "a converged saddle", "zero-point_energy_above_the_free_gas's_eV": 0.05, "gas's_wavenumbers_per_cm": [330, 510], "nearest_contacts_Å": "He···Se 2.54, He···Se 2.59, He···Se 2.79, He···Ge 2.79, He···Ge 2.81, He···Ge 2.85", "gas's_Bader_charge": -0.05, "from_its_centre_to_the_untouched_film's_nearest_atom_Å": 2.15, "film's_largest_move_Å": "Se 0.53", "film's_strain_energy_eV": 0.2, "film's_bonds_changed": "none", "film's_atoms_within_4_Å_of_that_centre": "Se -1.40 -0.12 -2.12; Se 0.10 1.66 1.98; Se 1.95 -1.50 -1.32; Ge 2.37 -0.86 1.19; Ge -0.35 -2.22 -1.69; Ge 0.36 -0.76 2.72; Se -1.19 -3.48 0.09; Ge -3.12 -1.48 1.67"}}, "barrier_to_diffusion_eV": {"r²SCAN+rVV10": 0.58, "rev-vdW-DF2": 0.62, "PBE0-D3(BJ)": 0.57, "r²SCAN": 0.58}, "the_step_across_that_top_in_r²SCAN+rVV10": {"gas's_move_Å": 4.6, "film's_largest_move_Å": 0.3, "smallest_ring_found_that_the_gas_passes_through": "Ge₉Se₅", "larger_ring_found_around_the_gas_at_the_top": "Ge₁₁Se₅", "top_above_the_minima_on_its_two_sides,_at_the_relaxations'_settings_eV": [0.34, 0.58]}}}, "run_times": ["r²SCAN+rVV10 relaxation and vibrations of the free gas, in VASP (1 atoms): 45 s on 16 vCPUs (AMD EPYC).", "single points in r²SCAN+rVV10, then rev-vdW-DF2, then r²SCAN, then PBE0-D3(BJ), in VASP, 16 runs (1 to 105 atoms): 185 to 11,648 s each on 16 vCPUs (AMD EPYC, Intel Xeon).", "r²SCAN+rVV10 relaxation of the film alone, in VASP, 8 runs (104 atoms): 705 to 4,516 s each on 16 vCPUs (AMD EPYC, Intel Xeon).", "the search for sites and paths with the learned potential PET-MAD-S 1.6, 5 runs (105 atoms): 443 to 3,020 s each on 16 vCPUs (AMD EPYC, Intel Xeon).", "r²SCAN+rVV10 relaxation of the gas at a site, in VASP, 20 runs (105 atoms): 432 to 1,696 s each on 16 vCPUs (AMD EPYC, Intel Xeon).", "r²SCAN+rVV10 search for the saddle at a top, in VASP, 41 runs (105 atoms): 855 to 3,610 s each on 16 vCPUs (AMD EPYC, Intel Xeon).", "r²SCAN+rVV10 relaxations from both sides of the highest top, in VASP, 5 runs (105 atoms): 3,903 to 7,450 s each on 16 vCPUs (AMD EPYC, Intel Xeon).", "single points in r²SCAN+rVV10, in VASP, 10 runs (104 atoms): 1,136 to 2,406 s each on 16 vCPUs (AMD EPYC, Intel Xeon).", "r²SCAN+rVV10 vibrations of the gas in the held film, in VASP, 10 runs (105 atoms): 1,086 to 1,956 s each on 16 vCPUs (AMD EPYC, Intel Xeon)."]}